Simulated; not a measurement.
{"formula": "HfRh", "space_group": "Pnma", "property": "orbital make-up of the electronic states", "method": {"name": "r²SCAN, with Löwdin's projections of the states", "program": "our DFT code", "known_error": "In our tests on 61 crystals, our DFT code and VASP agreed within 0.05 eV on a centre and 1 point on a share nine times in ten, but another choice of orbitals often changes a share by 10 to 60% of itself, and typically moves a centre by 0.1 eV, or by 0.3 for an early metal's d and 0.7 for a metal's p."}, "notes": ["Our DFT code projects the states on free atoms' orbitals, made orthogonal by Löwdin's method, and our own script averages over energy, so counts and shares are approximate.", "A shell's centre is the mean energy of the middle 80% of its filled states, over all its element's atoms, and its marks are the means around their 10% and 90% points. Its count includes its share of the bonds, so a formally empty shell has one too.", "Energies are from the Fermi level, and states are counted down to −12 eV, or −17 for Hf 5d. A shell may have gaps between its marks, so its centre is a mean and needn't be a level. Weight in a distant band can pull a mark far out, and the centre too.", "Densities of states are of both spins, and are converged to about 5%, except beside narrow peaks and in dips. Those at the Fermi level are averaged over about 0.1 eV, so beside a steep edge they take in its tail.", "The rest of the states lies in shells that aren't named, such as most elements' outer s, or in no orbital, as between the atoms. Most metals' empty p shells aren't projected on, so their neighbours' counts and shares take in part of that weight.", "These states are calculated without spin–orbit coupling, which would split Hf 5d."], "structure": {"cell": {"a": 6.055, "b": 4.461, "c": 5.225}, "sites": [["Hf", "4c", 0.1767, 0.25, 0.1427], ["Rh", "4c", 0.0463, 0.25, 0.6703]], "relaxed_in": "r²SCAN", "starting_structure": "a calculated one from the Alexandria database"}, "values": {"filled_shells": {"Hf 5d": {"electrons_per_atom": 2.8, "centre_eV": -2.79, "lower_mark_eV": -4.8, "upper_mark_eV": -0.5}, "Rh 4d": {"electrons_per_atom": 8.3, "centre_eV": -3.07, "lower_mark_eV": -4.6, "upper_mark_eV": -1.6}}, "states_at_the_fermi_level_per_eV_per_atom": 0.37, "mean_states_per_eV_per_atom_in_ranges_from_the_fermi_level": {"−1.5 to 0 eV": 0.57, "−0.3 to 0 eV": 0.46, "0 to 0.3 eV": 0.36, "0 to 1.5 eV": 0.68}, "shares_at_the_fermi_level_percent": {"Hf 5d": 56, "Rh 4d": 21, "the rest": 23}, "states_at_the_fermi_level_per_eV_per_atom_of_its_element": {"Hf 5d": 0.42, "Rh 4d": 0.15}}, "ground_state": {"method": "r²SCAN", "program": "our DFT code", "energy_above_hull_meV_per_atom": 29, "magnetic_order": "none"}, "notes_on_the_results": {"notes": ["Within 1.5 eV of the Fermi level the density of states, per eV and atom and averaged over about 0.1 eV, is highest (1.01) at +1.25 eV. Within 1.5 eV of the Fermi level it is lowest (0.31) at +0.10 eV.", "The remaining notes are on the crystal's structure and ground state.", "The crystal lies 29 meV per atom above another structure of this formula, one built by analogy with a form of ZrRh, in space group Cmcm."]}, "run_times": {"this_property": ["Our DFT code, r²SCAN single point with density of states (8 atoms, 336 k-points, 2,145-point k-mesh for the density of states): 41 s on 16 vCPUs (Intel Xeon)."]}}